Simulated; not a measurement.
{"formula": "Ca2VN3", "space_group": "Cmce", "property": "orbital make-up of the electronic states", "method": {"name": "r²SCAN, with Löwdin's projections of the states", "program": "our DFT code", "known_error": "In our tests on 61 crystals, our DFT code and VASP agreed within 0.05 eV on a centre and 1 point on a share nine times in ten, but another choice of orbitals often changes a share by 10 to 60% of itself, and typically moves a centre by 0.1 eV, or by 0.3 for an early metal's d and 0.7 for a metal's p."}, "notes": ["Our DFT code projects the states on free atoms' orbitals, made orthogonal by Löwdin's method, and our own script averages over energy, so counts and shares are approximate.", "A shell's centre is the mean energy of the middle 80% of its filled states, over all its element's atoms, and its marks are the means around their 10% and 90% points. Its count includes its share of the bonds, so a formally empty shell has one too.", "What a shell has below the lowest energy that is counted, as in the 2s bands of N, O and F, is left out, so its count can be short.", "Energies are from the valence-band top, and states are counted down to −12 eV. A shell may have gaps between its marks, so its centre is a mean and needn't be a level. Weight in a distant band can pull a mark far out, and the centre too.", "The shares of the highest filled and the lowest empty state are means over any states that are degenerate with them. Those within 0.3 eV can differ, since a flatter band nearby can outweigh that state.", "The rest of the states lies in shells that aren't named, such as most elements' outer s, or in no orbital, as between the atoms. Most metals' empty p shells aren't projected on, so their neighbours' counts and shares take in part of that weight.", "The empty d shell of Ca is projected on for the shares, and not for the counts.", "The d shell of Ca is wide enough to take in part of the neighbours' states, so its weight in the filled states can be too high.", "The remaining notes are on the crystal's structure and ground state.", "The gap in r²SCAN is typically 20 to 30% too narrow, by our tests."], "caution": "The crystal's structure or ground state is in some doubt; see the notes after the results.", "values": {"filled_shells": {"V 3d": {"electrons_per_atom": 3.2, "centre_eV": -3.03, "lower_mark_eV": -3.9, "upper_mark_eV": -1.7}, "N 2p": {"electrons_per_atom": 4.4, "centre_eV": -2.17, "lower_mark_eV": -3.8, "upper_mark_eV": -0.8}}, "shares_within_0.3_eV_of_the_valence_band_top_percent": {"N 2p": 91, "Ca 3d": 6, "V 3d": 1, "the rest": 2}, "shares_within_0.3_eV_of_the_conduction_band_bottom_percent": {"V 3d": 69, "N 2p": 15, "Ca 3d": 11, "the rest": 5}, "shares_of_the_highest_filled_state_percent": {"N 2p": 95, "Ca 3d": 3, "the rest": 2}, "shares_of_the_lowest_empty_state_percent": {"V 3d": 71, "Ca 3d": 13, "N 2p": 10, "the rest": 6}}, "structure": {"cell": {"a": 5.542, "b": 10.52, "c": 11.567}, "sites": [["Ca", "8f", 0, 0.045, 0.1469], ["Ca", "8f", 0, 0.1364, 0.5775], ["V", "8f", 0, 0.2496, 0.8392], ["N", "8e", 0.25, 0.3038, 0.25], ["N", "8f", 0, 0.084, 0.3648], ["N", "8f", 0, 0.1581, 0.966]], "relaxed_in": "r²SCAN", "starting_structure": "a guess, made by putting other elements into another crystal's structure, and relaxing or resizing it with learned potentials"}, "ground_state": {"method": "r²SCAN", "program": "our DFT code", "energy_above_hull_meV_per_atom": 9, "magnetic_order": "none"}, "notes_on_the_results": {"notes": ["The remaining notes are on the crystal's structure and ground state.", "The crystal lies 9 meV per atom above another structure of this formula, a measured one (COD 8100807) in space group C2/c."]}, "run_times": {"this_property": ["Our DFT code, r²SCAN single point with density of states, 2 runs (24 atoms, 75 k-points, 720-point k-mesh for the density of states): 39 to 41 s each on 16 vCPUs (AMD EPYC).", "Of these, the runs added for the analysis of the shells (methods run: r²SCAN) used 11 vCPU-minutes.", "Of these, the runs added for the analysis of the band edges (methods run: r²SCAN) used 10 vCPU-minutes.", "A calculation may also rest on runs that weren't added for it."]}}